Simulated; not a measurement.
{"formula": "WCr2Rh9", "space_group": "R3m", "property": "relaxed structure and formation energy", "method": {"name": "r²SCAN", "program": "dft", "known_error": "On magnetic metals in our tests, it missed measured formation enthalpies by 0.08 eV per atom and volumes by 2% on average. Its competing phases and elements may have used any of our builds. Put on one zero, their energies agreed within 0.13 meV per atom in nine of ten, but about one magnetic run in fifty ended in another state."}, "notes": ["A learned potential took the relaxation's first steps, and DFT finished it. No distortion of lower symmetry was looked for, except any that an order of spins or orbitals brings, so the crystal may be unstable against one.", "The values with spin–orbit coupling rest on a further run, with no atom moved and the spins started along c. All the others leave it out.", "The hull is built from a list of measured and predicted phases of these elements, in the same method. Most of those were relaxed by a learned potential and then loosely by DFT, which in a few left the potential's cell as it was.", "In our tests the cohesive energies of 22 transition metals missed by 0.4 eV per atom on average, and a compound carries its elements' errors in proportion.", "The states at the Fermi level are averaged over about 0.1 eV.", "A label such as Cr1 counts that element's sites, in the structure's order.", "The formation energy is relative to bcc W, antiferromagnetic bcc Cr and fcc Rh.", "Our list of phases has no other structure of this formula, so none was compared.", "r²SCAN puts the magnetic metals Cr, Fe and Co too low in energy beside many of their compounds, so one that has been made can seem unstable, most of all where that element is among its competing phases. In our tests, the formation energies of CoSb, Co₂P, Zr₂Co, HfCo₂, FeGe, FeSi and Cr₃Si lay about 0.1 to 0.2 eV per atom above measured ones, but those of Pt's alloys with Cr or Fe (CrPt₃, FePt, FePt₃ and Fe₃Pt) lay about as far below.", "r²SCAN can give a metal moments that are too large, or that the real one lacks, and can choose the wrong order."], "structure": {"cell": {"a": 5.402, "c": 19.582}, "sites": [["W", "3a", 0, 0, 0], ["Cr", "3a", 0, 0, 0.2197], ["Cr", "3a", 0, 0, 0.44], ["Rh", "9b", 0.1672, 0.8328, 0.5545], ["Rh", "9b", 0.1652, 0.8348, 0.331], ["Rh", "9b", 0.1659, 0.8341, 0.7761]], "relaxed_in": "r²SCAN", "before_relaxation": {"source": "a calculated one, made by putting other elements into a structure from the Materials Project or the Crystallography Open Database and relaxing it with the learned potential PET-OMat", "space_group": "R3m", "cell": {"a": 5.419, "c": 19.616}, "sites": [["W", "3a", 0, 0, 0], ["Cr", "3a", 0, 0, 0.2215], ["Cr", "3a", 0, 0, 0.4392], ["Rh", "9b", 0.1655, 0.8345, 0.5537], ["Rh", "9b", 0.1657, 0.8343, 0.332], ["Rh", "9b", 0.1669, 0.8331, 0.7768]]}}, "values": {"formation_energy_eV_per_atom": -0.176, "energy_above_hull_meV_per_atom": 20, "cohesive_energy_eV_per_atom": 5.5, "band_gap_eV": 0.0, "states_at_fermi_level_per_eV_per_atom": 0.87, "unenhanced_sommerfeld_coefficient_mJ_per_K2_per_mol_of_atoms": 2.05, "density_g_per_cm3": 12.22, "volume_Å3_per_atom": 13.75, "magnetic_order": "ferrimagnetic", "kind_of_order_is_decided_in_this_method": true, "net_moment_μB_per_formula_unit": 0.46, "formation_energy_with_spin_orbit_eV_per_atom": -0.173, "band_gap_with_spin_orbit_eV": 0.0, "states_at_fermi_level_with_spin_orbit_per_eV_per_atom": 0.87, "dimensions_of_bonding": 3, "is_polar": true, "nearest_neighbours_Å": {"Cr–Rh": 2.64, "W–Rh": 2.65, "Rh–Rh": 2.66}, "neighbours": {"W": "12 Rh (3 at 2.65, 3 at 2.69 and 6 at 2.70 Å) [anticuboctahedron]", "Cr1": "12 Rh (6 at 2.67 and 6 at 2.70 Å) [cuboctahedron]", "Cr2": "12 Rh (3 at 2.64, 6 at 2.70 and 3 at 2.73 Å) [anticuboctahedron]", "Rh1": "8 Rh at 2.66 to 2.71 Å, 1 W at 2.69 Å and 3 Cr (2 at 2.70 and 1 at 2.73 Å) [cuboctahedron]", "Rh2": "2 Cr at 2.64 and 2.67 Å, 8 Rh at 2.66 to 2.72 Å and 2 W at 2.70 Å [anticuboctahedron]", "Rh3": "1 W at 2.65 Å, 3 Cr (1 at 2.67 and 2 at 2.70 Å) and 8 Rh (2 at 2.68, 4 at 2.69 and 2 at 2.71 Å) [anticuboctahedron]"}, "shortest_distances_of_other_pairs_Å": {"W–Cr": 3.75, "Cr–Cr": 3.82}, "lowest_mixture_of_other_formulas": [{"formula": "CrRh3", "space_group": "Pm-3m", "share_of_atoms": 0.667, "formation_energy_eV_per_atom": -0.155, "structure_is_from": "the Materials Project"}, {"formula": "WRh3", "space_group": "P6_3/mmc", "share_of_atoms": 0.333, "formation_energy_eV_per_atom": -0.28, "structure_is_from": "the Materials Project"}], "energy_above_that_mixture_meV_per_atom": 20}, "run_times": {"relaxation_and_ground_state": ["r²SCAN single point, 5 runs (12 atoms): from 17 s (108 k-points, spin-polarised) to 37 s (320 k-points, spin-polarised, light settings) on 4 vCPUs (AMD EPYC), summing to 2.2 min.", "r²SCAN single point, 9 runs (spin-polarised): from 14 s (12 atoms, 392 k-points, light settings) to 70 s (24 atoms, 196 k-points, light settings) on 16 vCPUs (AMD EPYC), summing to 5.8 min.", "r²SCAN relaxation, 2 runs (12 atoms, 245 k-points, spin-polarised): 18 s (4 steps) and 26 s (5 steps) on 16 vCPUs (AMD EPYC).", "r²SCAN single point with band energies (12 atoms, 675 k-points, bands at 165 k-points, spin-polarised): 41 s on 16 vCPUs (AMD EPYC).", "r²SCAN single point with density of states (12 atoms, 128 k-points, 1,024-point k-mesh for the density of states, spin-polarised): 24 s on 16 vCPUs (AMD EPYC).", "r²SCAN+SOC single point with density of states (12 atoms, 128 k-points, 1,024-point k-mesh for the density of states): 61 s on 16 vCPUs (AMD EPYC).", "Together these used 2.4 vCPU-hours."]}}